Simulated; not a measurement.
{"formula": "SrPdAgAs2", "space_group": "P4/nmm", "property": "optical response and colour of a metal", "method": {"name": "r²SCAN", "program": "dft", "known_error": "In our tests on 21 metals, its reflectance near 633 nm missed the measured one by 4 percentage points in the median, but by 19 to 28 in copper, TiN and AuAl₂, and in an earlier test by 38 in VN."}, "notes": ["The spectrum is that of independent particles, without local fields or spin–orbit coupling. The free electrons' damping isn't calculated, but taken as 0.1 eV. The transitions between bands are smeared by 0.1 eV, and their lifetimes, which would smooth peaks and dips, are left out.", "A reflectance is a flat surface's at normal incidence, and the colour is that of its mirror reflection in daylight. They and ε are means over polarisations. The film is free-standing and has that mean ε, and the sunlight is AM1.5G. The sphere is far smaller than the wavelength, and a value for a range is a mean over photon energy. The dip is the lowest clear local minimum from 390 to 750 nm, and its place is only rough.", "r²SCAN puts the filled d bands of Ag too high, so any transitions from them begin too low, in a true metal by some tenths of an eV.", "The lowest plasmon is taken as the first energy at which ε₁ rises through zero with an ε₂ under 2, or under 5 if that zero is sharp. The strongest peak of energy loss can lie far higher. Over 8 eV ε₁ often grazes zero, so the plasmon can be many eV wide, and another zero could have counted. Its energy hasn't been tested against measurement."], "values": {"unscreened_plasma_energy_of_free_electrons_eV": 3.68, "least_unscreened_plasma_energy_over_polarisations_eV": 2.49, "polarisation_of_plasmon_and_onset": "across c", "lowest_plasmon_eV": 12.43, "interband_onset_eV": null, "reflectance_percent": {"450 nm": 28, "550 nm": 35, "633 nm": 52, "650 nm": 55}, "permittivity_at_633_nm": {"ε1": -3.8, "ε2": 6.9}, "dip_in_reflectance": {"wavelength_nm": 500, "reflectance_percent": 25}, "interband_ε2": {"0.5 eV": 47, "0.75 eV": 31, "1 eV": 36, "1.25 eV": 25, "1.5 eV": 17, "2 eV": 6.6, "3 eV": 7.4, "5 eV": 6.9}, "plasmonic_quality_−ε1/ε2_at_633_nm": 0.55, "colour_CIELAB": {"L*": 67, "a*": 15, "b*": 13, "C*": 20}, "sunlight_absorbed_by_an_opaque_piece_percent": 46, "daylight_through_a_10_nm_film_percent": 57, "width_of_hyperbolic_range_eV": 0.0, "absorption_of_a_small_sphere_in_water_um2_per_um3": {"400 to 700 nm": 26, "700 to 1350 nm": 6.9}, "mean_interband_ε2_from_800_to_2500_nm": 29}, "structure": {"origin_choice": 2, "cell": {"a": 4.479, "c": 10.491}, "sites": [["Sr", "2c", 0.25, 0.25, 0.2583], ["Pd", "2c", 0.25, 0.25, 0.6123], ["Ag", "2a", 0.75, 0.25, 0], ["As", "2b", 0.75, 0.25, 0.5], ["As", "2c", 0.25, 0.25, 0.851]], "relaxed_in": "r²SCAN", "starting_structure": "a calculated one from the Open Quantum Materials Database"}, "ground_state": {"method": "r²SCAN", "program": "dft", "energy_above_hull_meV_per_atom": 5, "magnetic_order": "none"}, "notes_on_the_results": {"notes": ["The free electrons' plasma energy is 3.68 eV (4.1 across c and 2.5 along c). The plasmon is given for light polarised across c, where the crystal conducts best. That polarisation's ε₁ first rises through zero at 2.35 eV, but with an ε₂ of 5.6 that is too damped to count as a plasmon. The lowest zero that is sharp, or has little loss, is the plasmon at 12.43 eV.", "Up to 8 eV, the mean ε₂ of the transitions between bands has a local peak of 9.4 at 4.1 eV. For light polarised across c, the ε₂ of the transitions between bands is already over 1 at 0.3 eV, the lowest energy that is looked at, so no onset is given. A clear window, in which it stays under 1 just above the plasmon, is looked for only where the plasmon lies under 5 eV.", "At 633 nm, depending on the polarisation, it reflects 49% across c and 58% along c, a contrast of 8 points by the unrounded values.", "Between 0.5 and 5 eV, a small sphere of it in water absorbs with its most prominent peak at 2.15 eV, where its cross-section for each volume is 37 μm² per μm³ and ε is −1.9 + 4.4i. By 5 eV that cross-section has risen further, to 54. The sphere's plasmon needs ε₁ near −3.5 and a small ε₂.", "From 6.96 eV to 7.77 eV, ε₁ is negative for one polarisation and positive for another, and that is the widest of several such stretches. But to count as hyperbolic it has to be larger in size than ε₂ in both, and no such range is 0.05 eV wide. Within that stretch it comes nearest at 7.23 eV, where ε is −0.60 + 4.3i across c and 0.58 + 4.0i along c."]}, "run_times": {"this_property": ["r²SCAN single point with independent-particle optics (10 atoms, 294 k-points, 147-point k-mesh for the optics, 159 bands, k·p interpolation between the k-points): 86 s on 4 vCPUs (AMD EPYC)."]}}